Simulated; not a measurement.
{"formula": "ScZr2Sn2", "space_group": "P4/mbm", "property": "orbital make-up of the electronic states", "method": {"name": "r²SCAN, with Löwdin's projections of the states", "program": "our DFT code", "known_error": "In our tests on 61 crystals, our DFT code and VASP agreed within 0.05 eV on a centre and 1 point on a share nine times in ten, but another choice of orbitals often changes a share by 10 to 60% of itself, and typically moves a centre by 0.1 eV, or by 0.3 for an early metal's d and 0.7 for a metal's p."}, "notes": ["Our DFT code projects the states on free atoms' orbitals, made orthogonal by Löwdin's method, and our own script averages over energy, so counts and shares are approximate.", "A shell's centre is the mean energy of the middle 80% of its filled states, over all its element's atoms, and its marks are the means around their 10% and 90% points. Its count includes its share of the bonds, so a formally empty shell has one too.", "Energies are from the Fermi level, and states are counted down to −17 eV. A shell may have gaps between its marks, so its centre is a mean and needn't be a level. Weight in a distant band can pull a mark far out, and the centre too.", "Densities of states are of both spins, and are converged to about 5%, except beside narrow peaks and in dips. Those at the Fermi level are averaged over about 0.1 eV, so beside a steep edge they take in its tail.", "The rest of the states lies in shells that aren't named, such as most elements' outer s, or in no orbital, as between the atoms. Most metals' empty p shells aren't projected on, so their neighbours' counts and shares take in part of that weight.", "The d shell of Sc is wide enough to take in part of the neighbours' states, so its weight in the filled states and at the Fermi level can be too high.", "These states are calculated without spin–orbit coupling, which would split Sn 5p."], "caution": "The crystal's structure or ground state is in some doubt; see the notes after the results.", "structure": {"cell": {"a": 7.647, "c": 3.955}, "sites": [["Sc", "2a", 0, 0, 0], ["Zr", "4h", 0.1625, 0.6625, 0.5], ["Sn", "4g", 0.3615, 0.8615, 0]], "relaxed_in": "r²SCAN", "starting_structure": "a calculated one from the Alexandria database"}, "values": {"filled_shells": {"Sc 3d": {"electrons_per_atom": 1.8, "centre_eV": -1.22, "lower_mark_eV": -4.3, "upper_mark_eV": -0.2}, "Zr 4d": {"electrons_per_atom": 3.2, "centre_eV": -1.63, "lower_mark_eV": -5.0, "upper_mark_eV": -0.3}, "Sn 5s": {"electrons_per_atom": 1.3, "centre_eV": -7.91, "lower_mark_eV": -9.3, "upper_mark_eV": -5.4}, "Sn 5p": {"electrons_per_atom": 3.0, "centre_eV": -2.71, "lower_mark_eV": -5.0, "upper_mark_eV": -1.1}}, "states_at_the_fermi_level_per_eV_per_atom": 0.56, "mean_states_per_eV_per_atom_in_ranges_from_the_fermi_level": {"−1.5 to 0 eV": 0.78, "−0.3 to 0 eV": 0.7, "0 to 0.3 eV": 0.74, "0 to 1.5 eV": 0.61}, "shares_at_the_fermi_level_percent": {"Zr 4d": 56, "Sc 3d": 28, "Sn 5p": 10, "the rest": 6}, "states_at_the_fermi_level_per_eV_per_atom_of_its_element": {"Sc 3d": 0.78, "Zr 4d": 0.78, "Sn 5s": 0.006, "Sn 5p": 0.14}}, "ground_state": {"method": "r²SCAN", "program": "our DFT code", "energy_above_hull_meV_per_atom": 92, "magnetic_order": "antiferromagnetic", "kind_of_order_is_decided_in_this_method": false}, "notes_on_the_results": {"notes": ["Within 1.5 eV of the Fermi level the density of states, per eV and atom and averaged over about 0.1 eV, is highest (1.12) at −0.75 eV. It stays above half of that from −1.13 to −0.03 eV. Within 1.5 eV of the Fermi level it is lowest (0.31) at +0.95 eV.", "The remaining notes are on the crystal's structure and ground state.", "The magnetic order is undecided, since the lowest states are too close to rank with confidence. DFT often gives a metal weak moments that the real one lacks, so this one's may not be real."]}, "run_times": {"this_property": ["Our DFT code, r²SCAN single point with density of states (10 atoms, 225 k-points, 1,377-point k-mesh for the density of states, spin-polarised): 2.6 min on 16 vCPUs (Intel Xeon)."]}}